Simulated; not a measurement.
{"formula": "Ca2FeAl2Si3O13", "space_group": "P2_1/m", "property": "altermagnetism and spin splitting", "method": {"name": "r²SCAN+U (U = 2.5 eV on Fe)", "program": "dft", "known_error": "Its classing of a given order agreed with a second analysis for all 137 antiferromagnets in our tests, so it is as sure as the calculated order and structure."}, "notes": ["The remaining notes are on the crystal's structure and ground state.", "In our tests on oxides, the gap in r²SCAN with a U missed measured ones by 0.5 eV on average, and was about as often too wide as too narrow.", "r²SCAN+U can choose the wrong magnetic order, or give one to a crystal that really has none."], "values": {"is_altermagnet": false, "largest_spin_moment_within_a_sphere_μB": 3.96}, "structure": {"cell": {"a": 8.845, "b": 5.673, "c": 10.124, "beta": 114.81}, "sites": [["Ca", "2e", 0.1091, 0.25, 0.3615], ["Ca", "2e", 0.6563, 0.25, 0.0729], ["Fe", "2e", 0.4299, 0.25, 0.7275], ["Al", "2a", 0, 0, 0], ["Al", "2d", 0.5, 0, 0.5], ["Si", "2e", 0.0743, 0.25, 0.7658], ["Si", "2e", 0.3648, 0.25, 0.177], ["Si", "2e", 0.7915, 0.25, 0.4472], ["O", "2e", 0.1648, 0.25, 0.0752], ["O", "2e", 0.2712, 0.25, 0.8127], ["O", "2e", 0.3922, 0.25, 0.3495], ["O", "2e", 0.5687, 0.25, 0.6237], ["O", "2e", 0.829, 0.25, 0.3081], ["O", "2e", 0.8512, 0.25, 0.9649], ["O", "2e", 0.9777, 0.25, 0.5863], ["O", "4f", 0.0068, 0.0217, 0.8218], ["O", "4f", 0.3059, 0.5093, 0.5416], ["O", "4f", 0.455, 0.0215, 0.1411]], "relaxed_in": "r²SCAN+U (U = 2.5 eV on Fe)", "starting_structure": "a calculated one from the Materials Project"}, "ground_state": {"method": "r²SCAN+U", "program": "dft", "energy_above_hull_meV_per_atom": 58, "magnetic_order": "antiferromagnetic"}, "notes_on_the_results": {"notes": ["In the calculated order, spins are opposed in all of the Fe–Fe pairs at 5.67 Å and in half at 5.86 Å. The real crystal's pattern can be another.", "It isn't an altermagnet, since a translation takes one spin's atoms to the other's, which makes the two spins' bands the same at every k-point. None of the orders that were searched is one."]}}